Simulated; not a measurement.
{"material": "amorphous SiO₂/largely crystalline HfO₂ with an oxide layer of 50% Ce and 50% Ti", "family": "dipole layers between amorphous silica and largely crystalline hafnia", "design": {"dopant": "Ti", "codopant": "Ce", "share": 50}, "added_cations_1e14_per_cm2": {"Ce": 3.63, "Ti": 3.63}, "method": "Learned potentials made this structure. NEP89 quenched the two films, and PET-MAD relaxed them, and then, with every mass set to 25 u, melted the middle of the stack at 5000 K, held it at 3200 K for 4.5 ps, cooled it to 1400 K in 9 ps and then to 100 K, and relaxed it. r²SCAN at 500 eV (PAW, Γ point, dipole correction) then relaxed it for up to 12 steps, towards 0.12 eV/Å. Atoms tagged 0 stayed where the potentials put them, and those tagged 2 moved as one body. The undoped stacks' and crystalline oxides' values were calculated beforehand in the DFT code, with the same PAW files. A threshold shift is the vacuum step of a blank, which is the same stack with a layer of HfO₂, less this stack's.", "check_against_measurements": "This method missed its check: for six elements, differences between mean shifts were 0.32 V off, where 0.25 was allowed and predicting no change gives 0.44. That supports a large change's direction, and not its size. The other quantities are unchecked. No measured shift was compared for Ce. Measured with Ti alone, in other stacks: about +0.25 V for 1 nm of its oxide (Maeng et al., Applied Physics Letters 96, 082905, 2010).", "limits": "There is no silicon channel, gate metal or fixed charge, and the layer was put at the interface by hand. The potentials have no explicit long-range electrostatics. PET-MAD's energies favour large dipoles more than r²SCAN's do, so it probably exaggerates differences between layers. The slab's free faces can set its gap. The melt's height is fixed by an assumed volume for each oxide, which the added thickness mostly repeats.", "note": "This is one small glass. Its step scatters from glass to glass by 0.6 to 1.2 V, depending on the layer, so only the mean of many is a prediction. A state's shares are as the DFT code divides it among the atoms, and another division would give other shares.", "zero_of_the_shifts": "The blank only adds HfO₂ to HfO₂, which should shift nothing, yet its vacuum step lies 0.26 ± 0.05 V from that of the stack with no layer, for an unknown cause. So the zero of these shifts is unsure by about that much, and those from the blank were mostly more negative than the measured ones.", "threshold_shift_of_all_cells_V": {"mean": -0.348, "standard_error": 0.055, "cells": 124, "mean_from_the_stack_with_no_layer": -0.085}, "r2SCAN": {"vacuum_step_hafnia_less_silica_eV": -0.942, "slab_gap_eV": 1.013, "highest_filled_state_shares": {"O": 0.95, "Si": 0.0, "Hf": 0.05, "Ti": 0.0, "Ce": 0.0}, "lowest_empty_state_shares": {"O": 0.03, "Si": 0.0, "Hf": 0.0, "Ti": 0.0, "Ce": 0.97}, "threshold_shift_V": -0.008, "largest_force_left_eV_per_angstrom": 0.109, "dopants": {"Ce": {"effective_coordination_number": 4.22, "oxygen_bond_angstrom": 2.17, "share_of_its_oxygens_on_Si": 0.53, "share_of_its_oxygens_on_Hf": 0.33}, "Ti": {"effective_coordination_number": 4.24, "oxygen_bond_angstrom": 1.866, "share_of_its_oxygens_on_Si": 0.53, "share_of_its_oxygens_on_Hf": 0.35}}, "Si_O_Si_bridges": 39, "oxygens_on_one_Si": 18, "O_O_bonds": 0}, "structure_from_the_learned_potentials": {"cell_angstrom": [10.5, 10.5, 29.0], "elements": "O O O O Si O O Si O O O Si O O Si O O Si O O O O O O O O O O Si O Si O Si O O Si O Si O O O O Si O Si O O Si O O Si Si Si O O Si O O O O O Si Si O Si Si O Si Si Si O O O O O O O O O O Hf Hf Hf Hf Hf O Hf O O Hf Hf O O O O O O O O Hf O O O Hf Hf O Hf O O Hf Hf O Hf O O Hf O O O O O O Hf O O Hf Hf Hf O O Hf Hf Hf O Hf O O O O O O O O O O O O Ti O O O O Ce O O Ti O O Ce O Ti Ce O Ce Ti O O O", "tags": "010000101011000010001100101101100111011101101010101010001111111000110110212121212221211122121222221122121221111222212111122112112111222211111221111111111111111111111111", "positions_angstrom": [[1.927, 1.31, 7.576], [8.06, 6.74, 9.555], [3.949, 4.829, 5.804], [0.362, 1.265, 5.455], [1.901, 1.433, 5.943], [4.692, 8.739, 5.32], [2.808, 10.424, 13.719], [2.369, 4.428, 5.934], [3.635, 8.993, 15.998], [0.579, 6.617, 7.378], [0.299, 6.047, 12.305], [6.782, 6.062, 16.091], [9.398, 4.539, 7.155], [5.057, 4.369, 8.005], [8.849, 8.543, 6.0], [2.846, 0.21, 5.428], [1.959, 9.191, 11.498], [0.757, 1.27, 8.692], [10.086, 7.746, 5.279], [2.122, 8.178, 5.799], [0.29, 0.339, 14.599], [9.387, 4.731, 14.076], [7.41, 8.107, 5.367], [7.438, 3.297, 8.381], [5.039, 3.072, 10.271], [5.612, 6.641, 6.614], [4.67, 7.977, 9.442], [2.449, 6.518, 10.7], [5.364, 5.053, 6.574], [9.545, 3.786, 11.587], [4.749, 2.805, 11.891], [6.166, 9.104, 7.438], [8.04, 3.655, 6.904], [4.779, 1.155, 11.831], [10.478, 4.96, 9.447], [8.891, 8.07, 9.209], [9.86, 1.13, 7.887], [0.309, 1.826, 15.314], [5.773, 3.411, 12.974], [0.541, 2.35, 9.848], [2.357, 2.89, 5.381], [8.166, 9.128, 10.231], [7.231, 6.135, 10.836], [6.804, 4.389, 6.093], [0.234, 3.776, 10.502], [1.598, 4.3, 7.39], [3.263, 2.921, 12.589], [5.981, 8.136, 6.131], [10.136, 10.36, 11.362], [1.528, 5.65, 5.18], [5.832, 0.123, 11.121], [9.491, 1.085, 6.3], [6.066, 3.82, 9.202], [8.904, 10.156, 5.848], [3.611, 9.394, 7.626], [0.962, 7.053, 5.861], [6.239, 9.67, 16.133], [10.434, 8.156, 9.78], [8.235, 6.044, 12.092], [1.242, 10.429, 9.419], [6.838, 4.71, 10.266], [8.548, 9.96, 11.598], [1.796, 5.624, 11.824], [8.875, 8.168, 7.574], [4.966, 9.235, 8.517], [0.256, 5.11, 7.893], [5.9, 6.739, 11.454], [9.457, 5.131, 12.53], [3.306, 9.262, 6.027], [0.718, 9.374, 10.512], [5.419, 10.453, 9.552], [8.444, 2.309, 6.08], [2.565, 6.462, 23.758], [2.621, 0.01, 20.254], [2.561, 1.213, 23.761], [7.059, 5.77, 17.736], [6.062, 8.902, 23.817], [8.077, 3.215, 18.527], [4.31, 1.252, 21.807], [3.54, 7.163, 17.908], [9.563, 5.091, 22.287], [4.313, 2.506, 23.391], [0.814, 7.754, 23.389], [9.915, 3.392, 17.675], [7.812, 7.755, 23.388], [4.464, 1.622, 14.808], [0.728, 6.187, 19.573], [9.647, 10.499, 20.146], [7.812, 1.255, 21.806], [0.813, 2.504, 23.39], [0.998, 1.071, 19.61], [2.563, 8.903, 23.82], [8.065, 0.439, 18.157], [0.814, 3.976, 22.001], [0.809, 1.254, 21.805], [2.563, 3.654, 23.818], [9.562, 6.459, 23.759], [7.81, 6.504, 21.804], [3.502, 3.954, 15.59], [5.054, 8.59, 17.556], [6.061, 6.461, 23.759], [9.563, 3.65, 23.812], [0.61, 0.199, 17.93], [2.565, 10.341, 22.292], [9.645, 9.407, 18.342], [6.062, 1.212, 23.761], [6.063, 5.091, 22.288], [9.404, 5.561, 20.055], [0.439, 7.883, 18.746], [7.569, 6.579, 19.607], [4.338, 0.995, 19.648], [7.812, 9.228, 22.001], [6.063, 10.341, 22.291], [9.563, 8.899, 23.812], [6.063, 3.653, 23.816], [7.602, 1.486, 19.742], [4.311, 6.502, 21.802], [9.328, 2.092, 15.985], [4.472, 10.322, 18.152], [10.377, 2.674, 19.431], [6.071, 5.178, 20.123], [4.312, 3.976, 22.001], [4.312, 7.753, 23.389], [6.926, 1.219, 14.368], [2.786, 2.232, 18.887], [7.813, 2.506, 23.389], [7.574, 0.662, 16.213], [6.265, 3.815, 17.871], [4.313, 9.226, 22.002], [2.548, 5.523, 20.211], [2.658, 3.643, 17.51], [4.333, 6.156, 19.522], [9.564, 10.341, 22.289], [0.817, 9.227, 22.002], [2.563, 5.09, 22.288], [7.812, 3.977, 22.0], [6.164, 0.13, 20.243], [5.681, 7.663, 19.321], [3.956, 7.922, 13.75], [4.346, 4.549, 18.168], [6.308, 2.194, 16.671], [9.563, 1.209, 23.762], [0.812, 6.502, 21.804], [9.034, 9.586, 16.175], [7.378, 0.595, 11.449], [9.55, 5.188, 16.894], [1.141, 4.699, 18.166], [9.805, 9.226, 14.608], [8.658, 9.307, 13.1], [6.383, 4.496, 15.749], [8.08, 6.707, 15.378], [8.166, 8.15, 18.728], [4.065, 7.713, 11.469], [5.528, 9.361, 12.084], [1.144, 2.503, 16.574], [2.336, 4.072, 14.256], [2.791, 5.541, 13.126], [5.471, 7.006, 16.035], [1.941, 1.006, 12.473], [5.811, 2.449, 19.363], [5.856, 2.685, 14.741], [4.901, 10.021, 14.354], [1.301, 5.249, 15.236], [3.083, 7.102, 15.438], [9.846, 5.969, 15.35], [0.226, 7.725, 14.976], [1.015, 2.64, 14.056], [1.602, 4.109, 11.262]]}, "structure_after_r2SCAN": {"cell_angstrom": [10.5, 10.5, 29.0], "elements": "O O O O Si O O Si O O O Si O O Si O O Si O O O O O O O O O O Si O Si O Si O O Si O Si O O O O Si O Si O O Si O O Si Si Si O O Si O O O O O Si Si O Si Si O Si Si Si O O O O O O O O O O Hf Hf Hf Hf Hf O Hf O O Hf Hf O O O O O O O O Hf O O O Hf Hf O Hf O O Hf Hf O Hf O O Hf O O O O O O Hf O O Hf Hf Hf O O Hf Hf Hf O Hf O O O O O O O O O O O O Ti O O O O Ce O O Ti O O Ce O Ti Ce O Ce Ti O O O", "tags": "010000101011000010001100101101100111011101101010101010001111111000110110212121212221211122121222221122121221111222212111122112112111222211111221111111111111111111111111", "positions_angstrom": [[1.927, 1.31, 7.576], [8.12, 6.79, 9.644], [3.949, 4.829, 5.804], [0.362, 1.265, 5.455], [1.901, 1.433, 5.943], [4.692, 8.739, 5.32], [3.012, 10.541, 13.7], [2.369, 4.428, 5.934], [3.989, 9.013, 15.997], [0.579, 6.617, 7.378], [0.331, 6.013, 12.267], [7.086, 6.064, 15.951], [9.398, 4.539, 7.155], [5.057, 4.369, 8.005], [8.849, 8.543, 6.0], [2.846, 0.21, 5.428], [1.895, 9.279, 11.604], [0.757, 1.27, 8.692], [10.086, 7.746, 5.279], [2.122, 8.178, 5.799], [0.511, 0.424, 14.39], [9.54, 4.662, 14.088], [7.41, 8.107, 5.367], [7.438, 3.297, 8.381], [5.108, 3.028, 10.226], [5.612, 6.641, 6.614], [4.722, 7.988, 9.471], [2.39, 6.699, 10.607], [5.364, 5.053, 6.574], [9.667, 3.7, 11.607], [4.862, 2.82, 11.848], [6.166, 9.104, 7.438], [8.04, 3.655, 6.904], [4.799, 1.173, 11.816], [10.451, 4.959, 9.442], [8.903, 8.116, 9.212], [9.86, 1.13, 7.887], [0.568, 1.882, 15.168], [5.929, 3.424, 12.876], [0.607, 2.363, 9.831], [2.357, 2.89, 5.381], [8.164, 9.234, 10.152], [7.268, 6.148, 10.884], [6.804, 4.389, 6.093], [0.304, 3.785, 10.477], [1.598, 4.3, 7.39], [3.381, 3.002, 12.531], [5.981, 8.136, 6.131], [10.125, 10.495, 11.272], [1.528, 5.65, 5.18], [5.848, 0.149, 11.078], [9.491, 1.085, 6.3], [6.081, 3.835, 9.176], [8.904, 10.156, 5.848], [3.611, 9.394, 7.626], [0.962, 7.053, 5.861], [6.579, 9.685, 15.986], [10.439, 8.22, 9.802], [8.258, 5.892, 12.127], [1.303, 10.447, 9.424], [6.772, 4.803, 10.213], [8.558, 10.051, 11.527], [1.827, 5.708, 11.695], [8.875, 8.168, 7.574], [4.966, 9.235, 8.517], [0.256, 5.11, 7.893], [5.991, 6.814, 11.549], [9.528, 5.042, 12.54], [3.306, 9.262, 6.027], [0.711, 9.441, 10.529], [5.382, 10.482, 9.528], [8.444, 2.309, 6.08], [2.975, 6.426, 23.595], [3.02, -0.022, 20.084], [2.971, 1.177, 23.598], [7.393, 5.781, 17.585], [6.473, 8.866, 23.653], [8.473, 3.218, 18.42], [4.72, 1.216, 21.643], [3.931, 7.17, 17.826], [9.974, 5.055, 22.123], [4.723, 2.469, 23.228], [1.224, 7.718, 23.225], [10.285, 3.463, 17.548], [8.222, 7.719, 23.225], [4.714, 1.707, 14.805], [1.136, 6.195, 19.416], [10.045, 10.477, 19.962], [8.222, 1.219, 21.643], [1.223, 2.468, 23.226], [1.403, 1.034, 19.426], [2.974, 8.866, 23.657], [8.422, 0.441, 18.004], [1.225, 3.94, 21.837], [1.219, 1.217, 21.641], [2.974, 3.618, 23.655], [9.972, 6.423, 23.595], [8.22, 6.468, 21.64], [3.736, 4.21, 15.424], [5.504, 8.59, 17.475], [6.471, 6.425, 23.595], [9.973, 3.614, 23.648], [0.987, 0.181, 17.733], [2.976, 10.305, 22.128], [10.005, 9.417, 18.157], [6.473, 1.176, 23.598], [6.473, 5.055, 22.124], [9.819, 5.544, 19.865], [0.797, 7.881, 18.584], [7.979, 6.586, 19.443], [4.725, 0.99, 19.507], [8.223, 9.192, 21.837], [6.473, 10.305, 22.128], [9.974, 8.863, 23.649], [6.474, 3.617, 23.652], [7.978, 1.465, 19.602], [4.721, 6.466, 21.638], [9.624, 2.14, 15.894], [4.914, 10.325, 18.013], [10.881, 2.699, 19.225], [6.495, 5.146, 19.941], [4.723, 3.939, 21.838], [4.723, 7.717, 23.225], [7.194, 1.284, 14.247], [3.184, 2.181, 18.693], [8.224, 2.469, 23.226], [7.888, 0.702, 16.08], [6.642, 3.819, 17.792], [4.723, 9.19, 21.839], [2.948, 5.491, 20.055], [3.035, 3.617, 17.35], [4.734, 6.118, 19.403], [9.975, 10.304, 22.126], [1.227, 9.191, 21.839], [2.974, 5.054, 22.125], [8.223, 3.941, 21.836], [6.564, 0.106, 20.083], [6.081, 7.646, 19.234], [4.081, 7.959, 13.762], [4.709, 4.528, 18.02], [6.636, 2.212, 16.58], [9.974, 1.172, 23.598], [1.222, 6.466, 21.641], [9.351, 9.637, 16.009], [7.375, 0.675, 11.39], [9.899, 5.288, 16.814], [1.573, 4.75, 17.96], [10.02, 9.264, 14.411], [8.726, 9.356, 13.003], [6.693, 4.504, 15.614], [8.349, 6.752, 15.23], [8.51, 8.136, 18.474], [4.108, 7.706, 11.503], [5.583, 9.401, 12.062], [1.484, 2.547, 16.377], [2.545, 4.179, 14.093], [2.933, 5.636, 12.904], [5.781, 7.019, 15.921], [2.09, 1.049, 12.419], [6.196, 2.45, 19.26], [6.143, 2.728, 14.648], [5.096, 10.065, 14.336], [1.501, 5.363, 15.022], [3.408, 7.087, 15.5], [10.108, 6.011, 15.225], [0.426, 7.787, 14.78], [1.211, 2.726, 13.896], [1.711, 4.182, 11.13]]}, "run_times": ["melt and quench of 2 cells with the learned potential PET-MAD, 64 runs (168 atoms): 2,435 to 5,540 s each on 4 vCPUs (AMD EPYC, Intel Xeon).", "r²SCAN relaxation, 128 runs (168 atoms): 388 to 6,854 s each on 16 vCPUs (AMD EPYC, Intel Xeon).", "HSE06 single point, 3 runs (168 atoms): 588 to 840 s each on 16 vCPUs (AMD EPYC)."]}